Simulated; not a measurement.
{"formula": "Cu2ZnSiSe3S", "space_group": "Cm", "property": "phonon spectrum", "method": {"name": "harmonic phonons by finite displacements in r²SCAN", "program": "The DFT code for the forces and phonopy 4.13 for the interpolation, with our own scripts for the force constants and sums", "known_error": "In our tests of r²SCAN on insulators without moments, the highest optical frequency at Γ, without any longitudinal shift, was typically 1.3% from the measured one (91 crystals) and the entropy at 298 K 1.2% (62), with nine in ten within about 6 and 4%, but one soft polar mode was 30% too low."}, "notes": ["The force constants are from frozen waves at 6 distinct wavevectors, on a superlattice that is at least 10 Å across.", "The LO–TO splitting is from Born charges and ε∞ found by perturbation theory with r²SCAN.", "The optical frequencies at Γ are without the shift of the longitudinal modes.", "The sums over the modes are given whether or not the crystal survives to each temperature, and leave out anharmonicity and thermal expansion.", "An instability between the calculated wavevectors could be missed, as could a weak one to a uniform strain.", "The Debye temperature is that of a Debye spectrum with the same mean frequency, and can lie far from the usual one, which rests on the sound waves.", "The dispersion's lines are in the reciprocal axes of the conventional cell, and run from Γ up to the wave that doubles the primitive cell. A point with * is interpolated, which is least sure for the lowest branches, and can make a real mode imaginary. At ζ = 0 the longitudinal modes have their shift for that direction.", "Wavevectors q are in the reciprocal axes of the conventional cell. After ≡ comes the shortest equivalent one.", "The remaining notes are on the crystal's structure and ground state.", "r²SCAN puts Cu's and Ag's filled d levels too high, so such a compound's gap is typically 0.6 to 1.1 eV too narrow, and can close."], "structure": {"cell": {"a": 7.674, "b": 7.729, "c": 6.656, "beta": 124.82}, "sites": [["Cu", "4b", 0, 0.235, 0], ["Zn", "2a", 0.4854, 0, 0.4802], ["Si", "2a", 0.9984, 0, 0.4817], ["Se", "2a", 0.6321, 0, 0.2303], ["Se", "4b", 0.1197, 0.2372, 0.736], ["S", "2a", 0.1079, 0, 0.2447]], "relaxed_in": "r²SCAN", "starting_structure": "a calculated one from the Open Quantum Materials Database"}, "values": {"has_imaginary_modes": false, "highest_frequency_cm-1": 475, "optical_frequencies_at_gamma_cm-1": [68, 69, 79, 103, 106, 110, 155, 166, 175, 189, 194, 196, 202, 208, 213, 263, 288, 297, 385, 397, 454], "highest_longitudinal_frequency_at_gamma_cm-1": 475, "frequencies_at_zone_boundary_cm-1": {"q = (1, 0, 1/2)": [50, 60, 63, 64, 69, 76, 92, 94, 147, 152, 164, 169, 186, 192, 196, 203, 209, 212, 261, 292, 299, 402, 406, 464], "q = (1, 0, 0) ≡ (0, 1, 0)": [51, 59, 61, 63, 64, 80, 96, 96, 145, 153, 155, 178, 186, 192, 196, 203, 210, 214, 266, 288, 296, 394, 410, 466], "q = (0, 0, 1/2)": [57, 58, 62, 67, 71, 91, 91, 97, 121, 137, 171, 175, 192, 195, 198, 200, 205, 213, 261, 286, 297, 395, 408, 469], "q = (1/2, 1/2, 1/2)": [60, 63, 65, 71, 85, 94, 105, 107, 135, 147, 153, 168, 182, 193, 196, 202, 206, 219, 258, 288, 299, 394, 398, 462], "q = (1/2, 1/2, 0)": [61, 63, 67, 71, 82, 99, 104, 108, 132, 140, 155, 170, 189, 193, 195, 199, 205, 220, 261, 287, 298, 393, 408, 454]}, "dispersion_cm-1": {"(ζ, 0, 0)": {"ζ = 0": [0, 0, 0, 68, 69, 79, 103, 106, 110, 158, 166, 180, 189, 194, 197, 202, 208, 213, 263, 293, 297, 385, 417, 455], "ζ = 1/4*": [27, 34, 61, 69, 75, 79, 99, 101, 111, 156, 166, 175, 190, 191, 200, 201, 207, 213, 263, 292, 298, 389, 413, 454], "ζ = 1/2*": [46, 52, 65, 72, 77, 92, 97, 104, 125, 152, 163, 165, 192, 192, 198, 203, 205, 213, 263, 291, 299, 395, 406, 455], "ζ = 3/4*": [54, 57, 62, 68, 74, 87, 94, 96, 143, 152, 157, 171, 189, 193, 196, 203, 208, 213, 265, 289, 297, 395, 408, 461], "ζ = 1": [51, 59, 61, 63, 64, 80, 96, 96, 145, 153, 155, 178, 186, 192, 196, 203, 210, 214, 266, 288, 296, 394, 410, 466]}, "(0, ζ, 0)": {"ζ = 0": [0, 0, 0, 69, 69, 80, 103, 106, 110, 155, 171, 175, 189, 194, 196, 208, 213, 213, 263, 288, 298, 397, 404, 454], "ζ = 1/4*": [19, 36, 48, 69, 73, 80, 103, 103, 111, 156, 166, 176, 187, 194, 195, 203, 210, 222, 262, 288, 297, 398, 403, 456], "ζ = 1/2*": [38, 63, 66, 73, 76, 88, 93, 105, 112, 156, 157, 178, 185, 192, 196, 198, 210, 224, 262, 287, 296, 400, 403, 459], "ζ = 3/4*": [50, 63, 66, 68, 74, 82, 91, 99, 133, 154, 156, 178, 185, 191, 196, 200, 211, 219, 264, 287, 296, 396, 408, 464], "ζ = 1": [51, 59, 61, 63, 64, 80, 96, 96, 145, 153, 155, 178, 186, 192, 196, 203, 210, 214, 266, 288, 296, 394, 410, 466]}, "(0, 0, ζ)": {"ζ = 0": [0, 0, 0, 68, 69, 79, 103, 106, 110, 158, 166, 176, 189, 194, 196, 202, 208, 214, 263, 289, 297, 385, 403, 466], "ζ = 1/8*": [20, 21, 34, 68, 69, 77, 102, 104, 109, 157, 167, 176, 190, 193, 196, 202, 208, 214, 263, 289, 297, 386, 404, 466], "ζ = 1/4*": [38, 40, 64, 67, 69, 73, 97, 101, 108, 154, 169, 176, 193, 193, 196, 201, 207, 213, 262, 288, 297, 390, 406, 467], "ζ = 3/8*": [52, 53, 64, 68, 71, 87, 93, 98, 111, 146, 171, 175, 192, 195, 196, 200, 206, 213, 261, 286, 297, 393, 408, 468], "ζ = 1/2": [57, 58, 62, 67, 71, 91, 91, 97, 121, 137, 171, 175, 192, 195, 198, 200, 205, 213, 261, 286, 297, 395, 408, 469]}}, "density_of_states": {"bin_width_cm-1": 25, "percent_of_modes": [0, 2, 16, 12, 5, 4, 10, 14, 11, 0, 4, 8, 0, 0, 0, 4, 4, 0, 4]}, "mean_frequency_cm-1": 189, "mean_frequency_by_element_cm-1": {"Cu": 122, "Zn": 137, "Si": 353, "Se": 165, "S": 279}, "debye_temperature_of_the_mean_frequency_K": 362, "widest_gap_cm-1": 85, "branch_groups": [{"branches": 18, "range_cm-1": [0, 224], "kinetic_energy_percent": {"Se": 46, "Cu": 32, "Zn": 16}}, {"branches": 1, "range_cm-1": [258, 266], "kinetic_energy_percent": {"S": 42, "Se": 33, "Si": 18}}, {"branches": 2, "range_cm-1": [286, 300], "kinetic_energy_percent": {"S": 82}}, {"branches": 2, "range_cm-1": [385, 417], "kinetic_energy_percent": {"Si": 82, "Se": 14}}, {"branches": 1, "range_cm-1": [453, 475], "kinetic_energy_percent": {"Si": 61, "S": 37}}], "zero_point_energy_meV_per_atom": 35.1, "vibrational_free_energy_meV_per_atom": {"50 K": 34, "100 K": 30, "200 K": 11, "298 K": -18, "600 K": -150, "1000 K": -385}, "vibrational_entropy_J_per_K_mol_atoms": {"50 K": 4.1, "100 K": 11.7, "200 K": 24.3, "298 K": 33.1, "600 K": 49.7, "1000 K": 62.3}, "isochoric_heat_capacity_J_per_K_mol_atoms": {"50 K": 7.4, "100 K": 14.8, "200 K": 20.9, "298 K": 22.9, "600 K": 24.4, "1000 K": 24.7}, "isochoric_specific_heat_at_298_K_J_per_g_K": 0.374, "mean_on_site_force_constant_N_per_m": {"Cu": 69, "Zn": 89, "Si": 230, "Se": 153, "S": 166}, "rms_displacement_along_one_axis_at_298_K_Å": {"Cu": 0.126, "Zn": 0.113, "Si": 0.088, "Se": 0.095, "S": 0.095}, "rms_displacement_along_one_axis_at_0_K_Å": {"Cu": 0.053, "Zn": 0.049, "Si": 0.048, "Se": 0.041, "S": 0.05}, "rms_displacement_by_axis_at_298_K_Å": {"Cu": {"a": 0.13, "b": 0.123, "c": 0.125}, "Zn": {"a": 0.115, "b": 0.109, "c": 0.116}, "Si": {"a": 0.091, "b": 0.087, "c": 0.088}, "Se": {"a": 0.099, "b": 0.092, "c": 0.096}, "S": {"a": 0.093, "b": 0.098, "c": 0.089}}}, "ground_state": {"method": "r²SCAN", "program": "dft", "energy_above_hull_meV_per_atom": 10, "magnetic_order": "none"}, "notes_on_the_results": {"notes": ["The zone's boundary is listed only where a wave doubles the cell. The softest mode there has 57% of its kinetic energy on Cu and 43% on Se, and moves the atoms mostly along a. Cu moves furthest."]}, "run_times": {"this_property": ["r²SCAN single point, 29 runs (8 atoms, 128 k-points): 23 to 32 s each on 4 vCPUs (AMD EPYC), summing to 13 min.", "r²SCAN single point, 92 runs (16 atoms, 64 k-points): 12 to 27 s each on 16 vCPUs (AMD EPYC), summing to 31 min.", "r²SCAN DFPT permittivity and Born charges with their ground state (8 atoms, 128 k-points, 432-point k-mesh for the density and further k-points of its own for the field's response): 2.6 min on 16 vCPUs (AMD EPYC).", "phonopy, phonon spectrum and thermal properties from given force constants (8 atoms): 3 s on 4 vCPUs (Intel Xeon).", "phonopy, phonon density of states from given force constants (8 atoms): 2 s on 4 vCPUs (Intel Xeon).", "phonopy, phonon dispersion from given force constants (8 atoms): 1 s on 4 vCPUs (Intel Xeon).", "Together these used 10 vCPU-hours."]}}